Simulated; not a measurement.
{"material": "amorphous Lu₀.₉Si₀.₁O₁.₅₅ on Ge", "family": "amorphous insulators on silicon, germanium and other cubic channels", "design": {"channel": "Ge", "host": "Lu", "guest": "Si", "share": 0.1, "nitrogen": 0}, "what": "one periodic stack of amorphous Lu₀.₉Si₀.₁O₁.₅₅ and Ge(001), with two interfaces", "formula": "Lu44Ge88O92Si5", "method": "A stack is periodic, with two abrupt interfaces on Ge(001), and has no native oxide, interlayer, hydrogen or fixed charge. The insulator has just enough extra anions to take the electrons of the faces' cut bonds. The insulator was melted and quenched between the faces by the learned potential PET-MAD, with every mass set to 25 u, under restraints that keep the channel whole, its back bonds free of anions, the anions apart and the film unpolarised. Then r²SCAN relaxed it for up to about eight steps at one k-point, with the channel's inner planes held, and lined up the two sides by the potentials at their atoms. The insulator's edges are medians over 6 cells of the glass alone, which PET-MAD quenched and r²SCAN relaxed. They are from PBE0 with 1/ε∞ of exact exchange, in one snapshot of PET-MAD's zero-point and 300 K vibrations. The channel's edges are HSE06's at r²SCAN's lattice, with the valence edge raised as spin–orbit coupling raises r²SCAN's. The code is our DFT code, but for the channel's lattice and spin–orbit shift and the glass's ε∞, which are VASP's.", "check_against_measurements": {"summary": "This method failed its check, against internal photoemission from one group on 12 channels and photoemission from seven groups on silicon. Between channels, a change in the insulator's conduction edge over the channel's valence edge was 0.68 eV off (root mean square), where 0.5 was allowed and predicting no change gives 0.70. A change of insulator was 0.69 eV off for electrons, against 0.64, and 0.87 for holes, against 0.92. Without silica, both were about twice as far off as predicting no change. Against internal photoemission, the conduction edges of insulators other than silica lay 0.5 eV too low on silicon, on average, and 0.5 eV too high on germanium. Barriers for holes were 0.7 eV too high on average, and Al₂O₃'s and HfO₂'s on silicon 0.9 to 2.3 eV too high. Nine of the alloy channels weren't compared, SiGe among them. The channel's gap, which the barrier for electrons subtracts, is unchecked, as are the density, the permittivity and the bonds.", "properties": {}}, "caveats": ["The potential feels no long-range field, and it sets where the ions near the interface end up, and so the interface's dipole. Melting eight pairs again in r²SCAN moved their mean barriers by up to 0.7 eV, and the standard errors leave that out.", "A stack has a gap if r²SCAN gives it over 0.3 eV at its one k-point. The others are averaged in, and the mean is unsound if they are the majority.", "By our own rule, a cell is partly crystallised if its cations' strongest Bragg peak is over half a perfect crystal's. Glassy ones have 0.15 to 0.4 of it, and some lie between.", "The hybrid's gaps of these glasses can miss those of real films by about 2 eV either way. Silica's is 9.9 eV against a measured 8.9 (Afanas'ev and Stesmans, 2000)."], "this_stack": {"electron_barrier_ev": 2.925, "hole_barrier_ev": 2.335, "r2scan_gap_at_one_k_point_ev": 0.807}, "mean_of_all_stacks": {"electron_barrier_ev": 2.788, "hole_barrier_ev": 2.473, "percent_with_a_gap": 80.0}, "partly_crystallised": false, "strongest_bragg_peak_of_the_cations": 0.373, "mean_atom_of_the_channel_faces": {"bonds_to_insulator_anions": 2.0, "bonds_to_insulator_cations": 0.0, "bonds_along_the_face": 0.0, "share_with_under_four_bonds": 0.0}, "largest_force_left_ev_angstrom": 0.419, "quench_ps": 13.8, "structure_from_learned_potential": {"lattice_angstrom": [[11.361, 0.0, 0.0], [0.0, 11.361, 0.0], [0.0, 0.0, 31.215]], "sites_fractional": [["Ge", 0.0218, 0.0174, 0.4465], ["Ge", 0.2349, 0.2468, 0.4531], ["Ge", 0.0161, 0.5244, 0.452], ["Ge", 0.2311, 0.7386, 0.4553], ["Ge", 0.545, 0.0527, 0.4671], ["Ge", 0.7812, 0.2408, 0.455], ["Ge", 0.5367, 0.54, 0.4616], ["Ge", 0.7546, 0.7376, 0.4614], ["Ge", 0.1283, 0.3835, 0.4074], ["Ge", 0.3928, 0.1361, 0.4151], ["Ge", 0.1327, 0.8729, 0.4064], ["Ge", 0.3843, 0.6312, 0.4134], ["Ge", 0.6423, 0.3842, 0.4177], ["Ge", 0.8826, 0.1258, 0.402], ["Ge", 0.63, 0.8845, 0.4195], ["Ge", 0.8765, 0.6317, 0.4078], ["Ge", 0.0056, 0.2573, 0.3618], ["Ge", 0.2622, 0.007, 0.3663], ["Ge", 0.0014, 0.7545, 0.3627], ["Ge", 0.2594, 0.5073, 0.365], ["Ge", 0.5106, 0.2622, 0.3676], ["Ge", 0.7481, 0.9965, 0.3651], ["Ge", 0.5051, 0.7598, 0.368], ["Ge", 0.7527, 0.5011, 0.3651], ["Ge", 0.125, 0.125, 0.3185], ["Ge", 0.375, 0.375, 0.3185], ["Ge", 0.125, 0.625, 0.3185], ["Ge", 0.375, 0.875, 0.3185], ["Ge", 0.625, 0.125, 0.3185], ["Ge", 0.875, 0.375, 0.3185], ["Ge", 0.625, 0.625, 0.3185], ["Ge", 0.875, 0.875, 0.3185], ["Ge", 0.0, 0.0, 0.273], ["Ge", 0.25, 0.25, 0.273], ["Ge", 0.0, 0.5, 0.273], ["Ge", 0.25, 0.75, 0.273], ["Ge", 0.5, 0.0, 0.273], ["Ge", 0.75, 0.25, 0.273], ["Ge", 0.5, 0.5, 0.273], ["Ge", 0.75, 0.75, 0.273], ["Ge", 0.125, 0.375, 0.2275], ["Ge", 0.375, 0.125, 0.2275], ["Ge", 0.125, 0.875, 0.2275], ["Ge", 0.375, 0.625, 0.2275], ["Ge", 0.625, 0.375, 0.2275], ["Ge", 0.875, 0.125, 0.2275], ["Ge", 0.625, 0.875, 0.2275], ["Ge", 0.875, 0.625, 0.2275], ["Ge", 0.0, 0.25, 0.182], ["Ge", 0.25, 0.0, 0.182], ["Ge", 0.0, 0.75, 0.182], ["Ge", 0.25, 0.5, 0.182], ["Ge", 0.5, 0.25, 0.182], ["Ge", 0.75, 0.0, 0.182], ["Ge", 0.5, 0.75, 0.182], ["Ge", 0.75, 0.5, 0.182], ["Ge", 0.125, 0.125, 0.1365], ["Ge", 0.375, 0.375, 0.1365], ["Ge", 0.125, 0.625, 0.1365], ["Ge", 0.375, 0.875, 0.1365], ["Ge", 0.625, 0.125, 0.1365], ["Ge", 0.875, 0.375, 0.1365], ["Ge", 0.625, 0.625, 0.1365], ["Ge", 0.875, 0.875, 0.1365], ["Ge", 0.0041, 0.9965, 0.0892], ["Ge", 0.2585, 0.2433, 0.088], ["Ge", 0.0054, 0.4944, 0.0902], ["Ge", 0.2434, 0.7528, 0.0902], ["Ge", 0.5033, 0.9975, 0.0916], ["Ge", 0.7491, 0.2502, 0.0918], ["Ge", 0.4999, 0.496, 0.0888], ["Ge", 0.7501, 0.7476, 0.0916], ["Ge", 0.1349, 0.3709, 0.0428], ["Ge", 0.3824, 0.1098, 0.0421], ["Ge", 0.1152, 0.866, 0.0394], ["Ge", 0.3699, 0.6261, 0.0468], ["Ge", 0.6193, 0.3598, 0.0431], ["Ge", 0.8764, 0.1258, 0.0481], ["Ge", 0.6276, 0.8721, 0.047], ["Ge", 0.8665, 0.6152, 0.0479], ["Ge", 0.9888, 0.2595, 0.0016], ["Ge", 0.277, 0.9591, 0.9983], ["Ge", 0.9844, 0.7222, 0.996], ["Ge", 0.2262, 0.5295, 0.9985], ["Ge", 0.5282, 0.2109, 0.9937], ["Ge", 0.7471, 0.0062, 0.0044], ["Ge", 0.4888, 0.7589, 0.0033], ["Ge", 0.7648, 0.4705, 0.0024], ["O", 0.4139, 0.1922, 0.8427], ["Lu", 0.7307, 0.8906, 0.6443], ["O", 0.8653, 0.402, 0.8448], ["O", 0.1183, 0.6347, 0.4765], ["Lu", 0.2715, 0.393, 0.8895], ["O", 0.2453, 0.2259, 0.9048], ["Lu", 0.6985, 0.6711, 0.9149], ["Lu", 0.5416, 0.3939, 0.7326], ["Lu", 0.592, 0.3833, 0.5915], ["O", 0.1335, 0.7022, 0.7945], ["O", 0.8944, 0.2123, 0.6697], ["O", 0.9253, 0.6858, 0.7654], ["O", 0.9446, 0.5001, 0.5011], ["O", 0.3925, 0.6058, 0.5929], ["Lu", 0.9317, 0.8495, 0.893], ["Si", 0.7654, 0.3625, 0.8094], ["Lu", 0.4078, 0.1385, 0.5783], ["O", 0.0622, 0.1869, 0.841], ["O", 0.6387, 0.102, 0.979], ["Lu", 0.6918, 0.1297, 0.5527], ["O", 0.9297, 0.5295, 0.5842], ["O", 0.4019, 0.7103, 0.7796], ["O", 0.6788, 0.5353, 0.8717], ["O", 0.8327, 0.7548, 0.5966], ["Lu", 0.0459, 0.1763, 0.527], ["O", 0.0077, 0.2283, 0.9468], ["Lu", 0.4047, 0.6443, 0.9096], ["Lu", 0.9167, 0.0749, 0.8157], ["Lu", 0.0266, 0.1323, 0.626], ["O", 0.0999, 0.4663, 0.7635], ["O", 0.6627, 0.7306, 0.7935], ["Lu", 0.1045, 0.0012, 0.7313], ["Lu", 0.8245, 0.5995, 0.6352], ["O", 0.9648, 0.6727, 0.8543], ["Lu", 0.3945, 0.8966, 0.7563], ["Lu", 0.3403, 0.3503, 0.6468], ["O", 0.7358, 0.4918, 0.9472], ["O", 0.2581, 0.65, 0.8649], ["O", 0.7438, 0.7156, 0.6828], ["O", 0.8987, 0.2657, 0.4911], ["O", 0.6893, 0.1243, 0.4779], ["O", 0.5348, 0.5935, 0.7186], ["O", 0.691, 0.3196, 0.5376], ["Lu", 0.7486, 0.6455, 0.7457], ["O", 0.5049, 0.0709, 0.5208], ["Lu", 0.1991, 0.3328, 0.7286], ["O", 0.5472, 0.6793, 0.9593], ["O", 0.2853, 0.5753, 0.7295], ["O", 0.2322, 0.7664, 0.6192], ["Lu", 0.0603, 0.4523, 0.6289], ["Si", 0.2583, 0.6276, 0.6079], ["Lu", 0.1064, 0.1018, 0.9073], ["Lu", 0.6703, 0.7471, 0.5621], ["O", 0.3814, 0.3101, 0.7135], ["O", 0.5618, 0.0256, 0.8862], ["Lu", 0.0968, 0.6298, 0.9054], ["O", 0.1492, 0.3127, 0.6644], ["O", 0.0332, 0.3059, 0.5815], ["Lu", 0.202, 0.8457, 0.8414], ["O", 0.6474, 0.3132, 0.8336], ["Si", 0.9957, 0.7303, 0.8077], ["O", 0.5885, 0.1978, 0.7482], ["Lu", 0.3198, 0.927, 0.6539], ["O", 0.2338, 0.5289, 0.6451], ["O", 0.9267, 0.0384, 0.7482], ["O", 0.0116, 0.6426, 0.6599], ["O", 0.1035, 0.6218, 0.9808], ["O", 0.6362, 0.6494, 0.4871], ["O", 0.1365, 0.0648, 0.5692], ["Lu", 0.0479, 0.8237, 0.6435], ["O", 0.447, 0.4749, 0.7866], ["O", 0.3649, 0.1627, 0.6423], ["O", 0.1329, 0.1268, 0.4638], ["O", 0.2422, 0.0393, 0.9534], ["O", 0.7381, 0.0433, 0.8307], ["Lu", 0.5188, 0.1426, 0.684], ["O", 0.9185, 0.9586, 0.6312], ["O", 0.7139, 0.4705, 0.778], ["O", 0.2479, 0.0139, 0.8666], ["O", 0.8322, 0.762, 0.5106], ["Lu", 0.6205, 0.8731, 0.839], ["O", 0.7741, 0.361, 0.6154], ["O", 0.9183, 0.7076, 0.9439], ["Lu", 0.2441, 0.1511, 0.8171], ["O", 0.9765, 0.995, 0.4993], ["O", 0.4585, 0.4889, 0.5053], ["O", 0.2351, 0.9597, 0.7827], ["Lu", 0.8667, 0.3733, 0.5506], ["O", 0.8858, 0.1275, 0.5669], ["Lu", 0.0928, 0.6398, 0.7237], ["Lu", 0.7397, 0.0641, 0.9051], ["Lu", 0.3937, 0.1019, 0.9024], ["Lu", 0.6073, 0.3744, 0.8976], ["O", 0.9318, 0.0337, 0.886], ["Lu", 0.899, 0.9313, 0.5598], ["Lu", 0.7818, 0.1477, 0.7238], ["O", 0.7113, 0.3216, 0.6965], ["O", 0.713, 0.9406, 0.568], ["Lu", 0.2739, 0.5476, 0.7997], ["O", 0.8952, 0.3853, 0.9885], ["O", 0.5074, 0.9692, 0.798], ["O", 0.8378, 0.2558, 0.7847], ["O", 0.7542, 0.2518, 0.9116], ["O", 0.749, 0.832, 0.8868], ["O", 0.1724, 0.5755, 0.5687], ["O", 0.5125, 0.4317, 0.6543], ["Lu", 0.0409, 0.3682, 0.8202], ["O", 0.2738, 0.5248, 0.9444], ["O", 0.8188, 0.9573, 0.9589], ["Lu", 0.5259, 0.6347, 0.6448], ["O", 0.2258, 0.3043, 0.5062], ["O", 0.3912, 0.3373, 0.5792], ["O", 0.4461, 0.4804, 0.8836], ["O", 0.2328, 0.3702, 0.8233], ["O", 0.6554, 0.5756, 0.5977], ["O", 0.488, 0.257, 0.9418], ["O", 0.3629, 0.96, 0.5907], ["Lu", 0.8954, 0.3686, 0.9145], ["Lu", 0.9943, 0.6538, 0.5415], ["O", 0.1558, 0.1775, 0.7563], ["O", 0.5293, 0.7254, 0.8703], ["Si", 0.8202, 0.3347, 0.6635], ["O", 0.5774, 0.1829, 0.6034], ["O", 0.0527, 0.8161, 0.5694], ["O", 0.1168, 0.8189, 0.7092], ["O", 0.1446, 0.005, 0.6615], ["O", 0.2756, 0.8169, 0.4997], ["O", 0.9987, 0.873, 0.8208], ["O", 0.0729, 0.4433, 0.8877], ["Si", 0.4068, 0.6536, 0.7307], ["Lu", 0.5646, 0.5851, 0.8217], ["Lu", 0.5728, 0.1405, 0.8132], ["O", 0.3791, 0.8482, 0.9762], ["Lu", 0.3084, 0.4523, 0.5383], ["O", 0.5808, 0.7979, 0.619], ["O", 0.9043, 0.4475, 0.6739], ["O", 0.3987, 0.7619, 0.6961], ["Lu", 0.2188, 0.8976, 0.5562], ["O", 0.117, 0.8205, 0.9021], ["O", 0.678, 0.0363, 0.6827], ["O", 0.4126, 0.005, 0.7041]]}, "structure_after_r2scan": {"lattice_angstrom": [[11.361, 0.0, 0.0], [0.0, 11.361, 0.0], [0.0, 0.0, 31.215]], "sites_fractional": [["Ge", 0.019, 0.0128, 0.4473], ["Ge", 0.2308, 0.2399, 0.4532], ["Ge", 0.0126, 0.5194, 0.4482], ["Ge", 0.2284, 0.7375, 0.4514], ["Ge", 0.5413, 0.054, 0.463], ["Ge", 0.7771, 0.2418, 0.453], ["Ge", 0.532, 0.5393, 0.4593], ["Ge", 0.7545, 0.7327, 0.4607], ["Ge", 0.1284, 0.3781, 0.4072], ["Ge", 0.3888, 0.1353, 0.4131], ["Ge", 0.1284, 0.8727, 0.4047], ["Ge", 0.3841, 0.6316, 0.4113], ["Ge", 0.6397, 0.3848, 0.417], ["Ge", 0.8827, 0.1243, 0.4025], ["Ge", 0.6331, 0.8833, 0.4201], ["Ge", 0.8723, 0.6286, 0.4061], ["Ge", 0.0046, 0.2548, 0.3613], ["Ge", 0.2591, 0.0062, 0.3649], ["Ge", 0.9988, 0.7525, 0.3617], ["Ge", 0.2579, 0.5051, 0.3643], ["Ge", 0.5087, 0.2616, 0.3664], ["Ge", 0.748, 0.9966, 0.3645], ["Ge", 0.5068, 0.7608, 0.3669], ["Ge", 0.75, 0.4993, 0.3634], ["Ge", 0.125, 0.125, 0.3185], ["Ge", 0.375, 0.375, 0.3185], ["Ge", 0.125, 0.625, 0.3185], ["Ge", 0.375, 0.875, 0.3185], ["Ge", 0.625, 0.125, 0.3185], ["Ge", 0.875, 0.375, 0.3185], ["Ge", 0.625, 0.625, 0.3185], ["Ge", 0.875, 0.875, 0.3185], ["Ge", 0.0, 0.0, 0.273], ["Ge", 0.25, 0.25, 0.273], ["Ge", 0.0, 0.5, 0.273], ["Ge", 0.25, 0.75, 0.273], ["Ge", 0.5, 0.0, 0.273], ["Ge", 0.75, 0.25, 0.273], ["Ge", 0.5, 0.5, 0.273], ["Ge", 0.75, 0.75, 0.273], ["Ge", 0.125, 0.375, 0.2275], ["Ge", 0.375, 0.125, 0.2275], ["Ge", 0.125, 0.875, 0.2275], ["Ge", 0.375, 0.625, 0.2275], ["Ge", 0.625, 0.375, 0.2275], ["Ge", 0.875, 0.125, 0.2275], ["Ge", 0.625, 0.875, 0.2275], ["Ge", 0.875, 0.625, 0.2275], ["Ge", 0.0, 0.25, 0.182], ["Ge", 0.25, 0.0, 0.182], ["Ge", 0.0, 0.75, 0.182], ["Ge", 0.25, 0.5, 0.182], ["Ge", 0.5, 0.25, 0.182], ["Ge", 0.75, 0.0, 0.182], ["Ge", 0.5, 0.75, 0.182], ["Ge", 0.75, 0.5, 0.182], ["Ge", 0.125, 0.125, 0.1365], ["Ge", 0.375, 0.375, 0.1365], ["Ge", 0.125, 0.625, 0.1365], ["Ge", 0.375, 0.875, 0.1365], ["Ge", 0.625, 0.125, 0.1365], ["Ge", 0.875, 0.375, 0.1365], ["Ge", 0.625, 0.625, 0.1365], ["Ge", 0.875, 0.875, 0.1365], ["Ge", 0.0014, 0.9984, 0.0906], ["Ge", 0.2558, 0.2449, 0.089], ["Ge", 0.006, 0.4909, 0.0915], ["Ge", 0.2457, 0.7518, 0.0921], ["Ge", 0.5034, 0.9963, 0.0917], ["Ge", 0.7479, 0.2516, 0.09], ["Ge", 0.5013, 0.4954, 0.0895], ["Ge", 0.7507, 0.7471, 0.0918], ["Ge", 0.1268, 0.3646, 0.0425], ["Ge", 0.3819, 0.1145, 0.0439], ["Ge", 0.121, 0.8712, 0.0436], ["Ge", 0.3685, 0.6232, 0.0491], ["Ge", 0.6207, 0.3689, 0.0398], ["Ge", 0.8723, 0.1202, 0.0468], ["Ge", 0.6224, 0.8656, 0.0462], ["Ge", 0.8748, 0.616, 0.0498], ["Ge", 0.9817, 0.2511, 0.999], ["Ge", 0.2744, 0.9668, 0.001], ["Ge", 0.0056, 0.7223, 0.0033], ["Ge", 0.2289, 0.5212, 0.0027], ["Ge", 0.5219, 0.2145, 0.9941], ["Ge", 0.7358, 0.0035, 0.0041], ["Ge", 0.4777, 0.7552, 0.0032], ["Ge", 0.7749, 0.4808, 0.0014], ["O", 0.421, 0.1972, 0.8488], ["Lu", 0.7203, 0.8803, 0.6523], ["O", 0.8546, 0.3957, 0.8424], ["O", 0.1157, 0.6314, 0.47], ["Lu", 0.2252, 0.3816, 0.8959], ["O", 0.2215, 0.2055, 0.8968], ["Lu", 0.6617, 0.6494, 0.9106], ["Lu", 0.5306, 0.3882, 0.7293], ["Lu", 0.5805, 0.3971, 0.5908], ["O", 0.1077, 0.6963, 0.7974], ["O", 0.8774, 0.2229, 0.6681], ["O", 0.8999, 0.6784, 0.7684], ["O", 0.9487, 0.4937, 0.4982], ["O", 0.3998, 0.6436, 0.5939], ["Lu", 0.8962, 0.853, 0.9026], ["Si", 0.7527, 0.3582, 0.8073], ["Lu", 0.3969, 0.1537, 0.5703], ["O", 0.0429, 0.1575, 0.8395], ["O", 0.6311, 0.1051, 0.98], ["Lu", 0.679, 0.1331, 0.5494], ["O", 0.9307, 0.5411, 0.5816], ["O", 0.373, 0.6967, 0.7836], ["O", 0.6318, 0.5032, 0.8721], ["O", 0.7929, 0.7673, 0.5965], ["Lu", 0.0318, 0.1712, 0.5286], ["O", 0.9935, 0.2141, 0.9448], ["Lu", 0.3772, 0.6262, 0.9094], ["Lu", 0.8936, 0.0483, 0.8169], ["Lu", 0.9882, 0.1215, 0.6245], ["O", 0.0833, 0.4658, 0.7656], ["O", 0.6367, 0.7196, 0.795], ["Lu", 0.0855, 0.0077, 0.7334], ["Lu", 0.8078, 0.6026, 0.6302], ["O", 0.94, 0.6758, 0.8583], ["Lu", 0.3702, 0.8876, 0.7516], ["Lu", 0.3282, 0.3592, 0.6445], ["O", 0.7669, 0.5201, 0.9468], ["O", 0.2252, 0.6595, 0.8712], ["O", 0.7152, 0.7028, 0.6824], ["O", 0.8884, 0.2628, 0.4915], ["O", 0.6828, 0.1267, 0.4737], ["O", 0.5221, 0.585, 0.726], ["O", 0.6825, 0.3277, 0.5372], ["Lu", 0.7244, 0.6372, 0.7472], ["O", 0.4914, 0.0912, 0.5139], ["Lu", 0.211, 0.3464, 0.7329], ["O", 0.523, 0.6698, 0.9588], ["O", 0.2613, 0.5638, 0.7292], ["O", 0.2195, 0.7844, 0.6169], ["Lu", 0.0468, 0.4568, 0.6324], ["Si", 0.2601, 0.6506, 0.6012], ["Lu", 0.0879, 0.0723, 0.9054], ["Lu", 0.6254, 0.7616, 0.5652], ["O", 0.3816, 0.2942, 0.7077], ["O", 0.5419, 0.0015, 0.891], ["Lu", 0.065, 0.6368, 0.9078], ["O", 0.1496, 0.3416, 0.6707], ["O", 0.0149, 0.3052, 0.5823], ["Lu", 0.1805, 0.845, 0.8409], ["O", 0.6391, 0.2919, 0.827], ["Si", 0.9694, 0.7269, 0.8106], ["O", 0.5787, 0.1902, 0.7444], ["Lu", 0.2902, 0.9823, 0.6442], ["O", 0.2243, 0.5336, 0.6294], ["O", 0.9067, 0.041, 0.7478], ["O", 0.0011, 0.6461, 0.6599], ["O", 0.1225, 0.6279, 0.9824], ["O", 0.6308, 0.6483, 0.4835], ["O", 0.1137, 0.0613, 0.573], ["Lu", 0.0394, 0.8253, 0.6447], ["O", 0.4092, 0.4588, 0.7823], ["O", 0.344, 0.1632, 0.6359], ["O", 0.1273, 0.1239, 0.4651], ["O", 0.2318, 0.0392, 0.9551], ["O", 0.7106, 0.0348, 0.8308], ["Lu", 0.5046, 0.1381, 0.6808], ["O", 0.8965, 0.9518, 0.6312], ["O", 0.6927, 0.4655, 0.7785], ["O", 0.2509, 0.0028, 0.8652], ["O", 0.8449, 0.7545, 0.5056], ["Lu", 0.5929, 0.8611, 0.8411], ["O", 0.7644, 0.3809, 0.6151], ["O", 0.9357, 0.7275, 0.9534], ["Lu", 0.2331, 0.1561, 0.8227], ["O", 0.9786, 0.987, 0.5003], ["O", 0.4483, 0.4921, 0.5023], ["O", 0.2166, 0.9595, 0.7814], ["Lu", 0.8597, 0.3829, 0.5493], ["O", 0.8673, 0.1173, 0.5656], ["Lu", 0.0669, 0.641, 0.7265], ["Lu", 0.7124, 0.0717, 0.9056], ["Lu", 0.38, 0.0873, 0.9054], ["Lu", 0.5503, 0.3385, 0.885], ["O", 0.8976, 0.0336, 0.8878], ["Lu", 0.8721, 0.9181, 0.5573], ["Lu", 0.769, 0.1527, 0.7221], ["O", 0.6939, 0.3283, 0.6946], ["O", 0.6861, 0.9384, 0.5488], ["Lu", 0.241, 0.5403, 0.8054], ["O", 0.884, 0.3723, 0.9881], ["O", 0.4856, 0.9551, 0.7952], ["O", 0.8333, 0.2632, 0.7796], ["O", 0.7156, 0.2587, 0.9107], ["O", 0.7276, 0.803, 0.8846], ["O", 0.1914, 0.6153, 0.5554], ["O", 0.4961, 0.4463, 0.6548], ["Lu", 0.0147, 0.3318, 0.808], ["O", 0.288, 0.4923, 0.9522], ["O", 0.7933, 0.9513, 0.9565], ["Lu", 0.5167, 0.6489, 0.652], ["O", 0.2288, 0.2972, 0.5062], ["O", 0.3842, 0.3525, 0.5775], ["O", 0.3944, 0.4714, 0.8748], ["O", 0.1966, 0.3627, 0.8286], ["O", 0.6372, 0.5843, 0.5978], ["O", 0.4643, 0.2447, 0.943], ["O", 0.3434, 0.9766, 0.5793], ["Lu", 0.8686, 0.3691, 0.9128], ["Lu", 0.0035, 0.6542, 0.5354], ["O", 0.1398, 0.1965, 0.7611], ["O", 0.5026, 0.7076, 0.87], ["Si", 0.805, 0.3468, 0.6635], ["O", 0.5634, 0.188, 0.6004], ["O", 0.0306, 0.8124, 0.5695], ["O", 0.0878, 0.8226, 0.7125], ["O", 0.1143, 0.0181, 0.6643], ["O", 0.2592, 0.8261, 0.4947], ["O", 0.9718, 0.8705, 0.8188], ["O", 0.0474, 0.4519, 0.9008], ["Si", 0.3864, 0.6361, 0.7353], ["Lu", 0.53, 0.5728, 0.8186], ["Lu", 0.5551, 0.1255, 0.8073], ["O", 0.3736, 0.8555, 0.9796], ["Lu", 0.2972, 0.4586, 0.5347], ["O", 0.5641, 0.8185, 0.6239], ["O", 0.8879, 0.4582, 0.6756], ["O", 0.3887, 0.7433, 0.7004], ["Lu", 0.1946, 0.8988, 0.5521], ["O", 0.0861, 0.8558, 0.8997], ["O", 0.6674, 0.0388, 0.682], ["O", 0.3948, 0.9993, 0.699]]}, "definitions": "The barrier for holes is the channel's valence edge less the insulator's, and that for electrons is the insulator's conduction edge less the channel's. By our own rule, the glass's valence edge passes over one filled level for every 20 anions, which in oxides usually puts it 0.2 to 0.7 eV under the highest, and with nitrogen can put it further. Its conduction edge passes over up to as many empty levels that are spread over fewer than ten atoms.", "run_times": ["r²SCAN and HSE06 on the channel's crystal in our DFT code (8 atoms): 44 s on 16 vCPUs (Intel Xeon).", "melt, quench and vibrations of the glass with PET-MAD, 6 runs (102 atoms): 2,100 to 2,197 s each on 4 vCPUs (AMD EPYC).", "r²SCAN relaxation of the glass in our DFT code, 6 runs (102 atoms): 210 to 1,377 s each on 16 vCPUs (AMD EPYC, Intel Xeon).", "levels of the glass in our DFT code, once with HSE06 and twice with dielectric-dependent PBE0, 6 runs (102 atoms): 785 to 1,165 s each on 16 vCPUs (AMD EPYC, Intel Xeon).", "melt and quench of the insulator on the channel with PET-MAD, 10 runs (229 atoms): 571 to 1,456 s each on 16 vCPUs (AMD EPYC, Intel Xeon).", "r²SCAN relaxation of the stack in our DFT code, 10 runs (229 atoms): 419 to 1,132 s each on 16 vCPUs (Intel Xeon)."]}